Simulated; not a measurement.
{"formula": "In2AsP", "space_group": "R3m", "property": "point defect", "of": {"defect": "Sn on In's site", "site": ["In", "3a", 0, 0, 0]}, "method": {"name": "HSE06 supercell at one k-point, with the atoms held where r²SCAN+rVV10 left them after a search in PBEsol, and corrected for its size", "program": "VASP 6.6.1, with our DFT code for the band gap and the permittivities, and pydefect 0.10.1 for the correction", "known_error": "Twenty donors' levels were 0.13 eV from measured ones on average, but the eight deeper than 0.1 eV were 0.3 off and the worst 1.2."}, "notes": ["Only the nearest neighbours are listed, so longer bonds may be left out.", "A shallow level's depth isn't the hybrid's own, since the model takes its mass and permittivity from the study in r²SCAN."], "caution": "Some of these results are doubtful; see the notes after them.", "values": {"host_band_gap_eV": 0.83, "stable_charges": [1, 0], "transition_levels": [{"charges": "+1/0", "above_valence_band_eV": 0.83, "below_conduction_band_eV": 0.0, "kind": "shallow donor"}]}, "structure": {"cell": {"a": 4.23, "c": 20.728}, "sites": [["In", "3a", 0, 0, 0], ["In", "3a", 0, 0, 0.4955], ["As", "3a", 0, 0, 0.6224], ["P", "3a", 0, 0, 0.1231]], "relaxed_in": "r²SCAN+rVV10", "starting_structure": "a calculated one from the Alexandria database"}, "ground_state": {"method": "r²SCAN+rVV10", "program": "our DFT code", "energy_above_hull_meV_per_atom": 6, "magnetic_order": "none"}, "notes_on_the_results": {"notes": ["Charges from +1 to −1 were calculated, in a supercell of 48 atoms whose images lie 11.2 Å apart. There, at one mean-value k-point, away from Γ, VASP relaxed twelve defect structures with PBEsol, and then, with r²SCAN+rVV10, the best at each charge that the defect held. A relaxation stops, often at its first step in the second functional, once it is predicted to gain under 4 meV more in the first or 8 meV in the second, and that gain is counted. One that runs out of steps may have up to 50 meV left. The size correction (after Kumagai and Oba) uses a static permittivity of 13.9 to 14.0 by axis. Across a direct gap of only 0.54 eV that permittivity may be too large, and so the correction too small. Of two sites it is on the one that is lowest at a charge of +1, by 0.15 eV in PBEsol. Its other charges were started only there, and on another site its levels may differ.", "VASP then ran HSE06 on two of the defect's structures and on the perfect cell, with the atoms held. Those are the states that were stable in r²SCAN or might become so, and the hybrid hasn't tested any other charge. The valence-band top is the perfect cell's highest level, moved by r²SCAN's step from its k-point to the true top, and the gap of 0.8 eV is HSE06's by our DFT code.", "As the Fermi level rises through the gap, the defect's charge goes from +1 to 0. (+1/0) is shallow: no deeper state of its electron was found, and a hydrogen-like model with a calculated band mass of 0.069 free-electron masses binds it by under 0.01 eV. No negative state was found to be stable in the gap.", "Counting from the valence-band top, the study from r²SCAN+rVV10's energies, in the same gap, has (+1/0) shallow, under 0.01 eV from the conduction-band bottom by a hydrogen-like model.", "At a charge of +1, it has 1 P at 2.53 Å and 3 As at 2.60 Å, where In had 1 P at 2.55 Å and 3 As at 2.61 Å.", "Another form of this crystal is 4 meV per atom lower, so this one may be unstable to a distortion that this supercell can't hold.", "The remaining notes are on the crystal's structure and ground state.", "At its size, the gap in r²SCAN+rVV10 is typically 20 to 40% too narrow, by our tests, and can be under half the real one."]}, "run_times": {"this_property": ["Our DFT code, r²SCAN single point, 2 runs (4 atoms): 6 s (108 k-points) and 7 s (392 k-points) on 4 vCPUs (AMD EPYC).", "Our DFT code, r²SCAN single point with band energies, 5 runs (4 atoms): from 6 s (242 k-points, bands at 19 k-points) to 13 s (242 k-points, bands at 150 k-points) on 4 vCPUs (AMD EPYC), summing to 38 s.", "Our DFT code, HSE06 single point with band energies (4 atoms, 196 k-points, bands at 2 k-points): 26 s on 16 vCPUs (AMD EPYC).", "Our DFT code, r²SCAN DFPT Γ-point phonons, permittivity and Born charges with their ground state (4 atoms, 392 k-points, further k-points of its own for the field's response): 47 s on 16 vCPUs (AMD EPYC).", "pydefect, finite-size charge corrections, 12 runs: 2 to 3 s each on 4 vCPUs (AMD EPYC), summing to 30 s.", "Its runs, timed or not, include those on the perfect crystal, and the semilocal search for the defect's structures."]}}